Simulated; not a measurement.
{"subject": "Segregation of Cu in place of Ni to the (101) twin boundary of NiSi (MnP type)", "series": ["Guests in place of Ni at the (101) twin boundary of NiSi (MnP type), in which the guest changes", "Cu in place of Ni at the grain boundaries of NiSi (MnP type), in which the boundary changes"], "method": "Plane-wave PAW r²SCAN, at a cutoff of 480 eV, with no spin–orbit coupling, zero-point energy or entropy. The periodic cell has 224 sites and one guest for every 1.01 nm² of the boundary, 10.1 Å from its images. Its size is fixed, and its second boundary, whose atoms are held, is 13.3 Å away. The learned potential PET-MAD proposed forms at the boundary from 46 starts. r²SCAN relaxed 10 of those forms, mostly the likeliest to be lowest. The perfect crystal, in a cell of 96 sites, was searched likewise. Throughout, the perfect crystal included, the guest replaces one Ni atom. It may prefer another sort of site, which isn't compared here. The boundary has more symmetry than the whole cell, so some of the forms that were relaxed may be near copies. Only the lowest of any that match is listed. A guest beside a vacancy wasn't tried, and a large one may lie lower there. Relaxations ran to 0.015 eV/Å, looser than the program's default, on 4 k-points with a Gaussian smearing of 0.25 eV. Each energy is a single point on 21 k-points, at a smearing of 0.15 eV, with a search for lower electronic states, extrapolated to no smearing. In those the program solves a few k-points and interpolates to the rest, which isn't its default, and the search's trials take a coarser mesh. The other cells' meshes are about as dense. The other methods are such single points on r²SCAN's lowest structures, scaled to their own volume of NiSi: PBEsol (360 eV, lengths × 0.9978) and RPBE (360 eV, lengths × 1.0162). Neighbours are an element's atoms up to 1.25 times as far as its nearest. A segregation energy is a form's energy less that of the guest's lowest form in the perfect crystal, so a negative one means that the boundary binds it. Whether the guest would dissolve or precipitate isn't tested.", "known_errors": "In our tests on 6 cases in conducting compounds, twice the area moved the lowest segregation energy by 0.03 eV on average (3% of the mean size, and at most 0.05 eV), and the change in the work of separation by 0.02 eV on average (2% of the mean size, and at most 0.03 eV). Harder searches on other potentials found a form over 0.05 eV lower, in the bulk or at the boundary, in 1 of 20 random cases, and on the faces in 1 of 20. The wider cells were of NiAl, RuAl and TiN, the searches were in those, ZrN and TaN, and neither had a silicide or an antisite.", "lab_check": "Too few measurements could be compared to pass or fail our segregation energies in conducting compounds. Against the only one, a loosely measured free energy in NiAl, r²SCAN bound the guest too strongly, by 438% of the measured size.", "clean_boundary": {"method": "r²SCAN", "crystal": "MnP type", "disorientation_deg": 85.01, "energy_J_m2": 0.573, "excess_volume_A": 0.15, "work_of_separation_J_m2": 3.5, "roomiest_hole_radius_A": 2.06, "roomiest_hole_radius_in_the_bulk_A": 1.93, "repeat_in_coincidence_cells": 2, "found_by": "A search of 978 trials on interatomic potentials, ranked by the learned PET-MAD, varied the grains' slide, the boundary's number of atoms and its repeat, at the crystal's composition. r²SCAN relaxed the lowest candidates, and this is the lowest of those that ended soundly, or the simplest that ties with it."}, "in_the_perfect_crystal": [{"form": "in place of Ni", "r²SCAN": {"site_without_the_guest": {"neighbours": "6 Si at a mean 2.34 Å and 4 Ni at a mean 2.67 Å", "Voronoi_volume_A3": 11.5}, "guest_to_neighbours_A": {"Si": [2.32, 2.38, 2.38, 2.44, 2.44, 2.44], "Ni": [2.62, 2.65, 2.66, 2.66]}, "guest_Voronoi_volume_A3": 12.0, "largest_move_of_the_host_A": 0.07, "guest_Bader_charge_e": -0.25}}], "at_the_boundary": [{"form": "in place of Ni, 0.3 Å from the plane (the roomiest site)", "r²SCAN": {"site_without_the_guest": {"neighbours": "5 Si at a mean 2.34 Å and 5 Ni at a mean 2.67 Å", "Voronoi_volume_A3": 12.2}, "guest_to_neighbours_A": {"Si": [2.31, 2.39, 2.57, 2.57, 2.58], "Ni": [2.53, 2.58, 2.68, 2.7, 3.07]}, "guest_Voronoi_volume_A3": 13.5, "largest_move_of_the_host_A": 0.48, "guest_Bader_charge_e": -0.05, "segregation_energy_eV": -0.51}}, {"form": "in place of Ni, 1.8 Å from the plane", "r²SCAN": {"site_without_the_guest": {"neighbours": "6 Si at a mean 2.33 Å and 3 Ni at a mean 2.73 Å", "Voronoi_volume_A3": 11.8}, "guest_to_neighbours_A": {"Si": [2.4, 2.4, 2.41, 2.42, 2.42, 2.45], "Ni": [2.66, 2.71, 2.71]}, "guest_Voronoi_volume_A3": 12.6, "largest_move_of_the_host_A": 0.18, "guest_Bader_charge_e": -0.32, "segregation_energy_eV": -0.19}}, {"form": "in place of Ni, 1.7 Å from the plane", "r²SCAN": {"site_without_the_guest": {"neighbours": "6 Si at a mean 2.32 Å and 4 Ni at a mean 2.75 Å", "Voronoi_volume_A3": 11.7}, "guest_to_neighbours_A": {"Si": [2.3, 2.36, 2.37, 2.43, 2.43, 2.44], "Ni": [2.54, 2.66, 2.66, 3.07]}, "guest_Voronoi_volume_A3": 12.4, "largest_move_of_the_host_A": 0.1, "guest_Bader_charge_e": -0.31, "segregation_energy_eV": -0.13}}, {"form": "in place of Ni, 1.9 Å from the plane (the tightest site)", "r²SCAN": {"site_without_the_guest": {"neighbours": "6 Si at a mean 2.29 Å and 3 Ni at a mean 2.54 Å", "Voronoi_volume_A3": 10.8}, "guest_to_neighbours_A": {"Si": [2.3, 2.32, 2.37, 2.37, 2.4, 2.4], "Ni": [2.51, 2.52, 2.54]}, "guest_Voronoi_volume_A3": 11.4, "largest_move_of_the_host_A": 0.09, "guest_Bader_charge_e": -0.48, "segregation_energy_eV": -0.12}}], "lowest_form": {"segregation_energy_eV": {"r²SCAN": -0.51, "PBEsol": -0.45, "RPBE": -0.43}, "agreement": "The methods agree on the sign. In r²SCAN, PBEsol and RPBE the boundary binds the guest. They span 0.08 eV, or 16% of the largest."}, "cohesion": {"method": "The cell is parted at the weakest cut that was found for the clean boundary (others may be as weak) by 13 Å of vacuum, with a dipole correction, and relaxed. The change in the work of separation is the guest's energy on the faces less that in its lowest form at the boundary (Rice and Wang's measure), so a positive one strengthens it and a negative one embrittles it. This is ideal brittle parting, with no plasticity, and it matters only as far as the guest gathers there. r²SCAN relaxed 6 of the potential's forms on the faces.", "lab_check": "Too few measurements could be compared to pass or fail our changes to cohesion in conducting compounds. r²SCAN had the right sign for 0 of 2 guests that mechanical tests find to strengthen NiAl's boundaries, or for 2 of 2 with the guest left where the cut finds it. No other compound was checked.", "doubts": ["Some of these results are doubtful; see the notes after them."], "with_the_guest_in_its_lowest_form_on_or_just_under_either_face": {"form": "in place of Ni, 0.2 Å beneath the outermost plane of a face that ends in Ni and Si", "r²SCAN": {"site_without_the_guest": {"neighbours": "4 Si at a mean 2.24 Å and 2 Ni at a mean 2.46 Å"}, "guest_to_neighbours_A": {"Si": [2.29, 2.37, 2.38, 2.38], "Ni": [2.45, 2.59]}, "largest_move_of_the_host_A": 0.69, "guest_Bader_charge_e": -0.13, "change_in_work_function_eV": -0.19, "segregation_energy_eV": -0.96}}, "with_the_guest_left_where_that_cut_finds_it": "the same form", "notes_on_the_results": {"doubts": ["So its faces are metastable, and the value of a guest that disturbs them is unsure by up to about 1.3 eV."]}}, "structure": {"about": "The lowest form at the boundary, relaxed in r²SCAN, in Å, from the guest outwards. The boundary is normal to z.", "cell": [[6.689, 7.559, 0.0], [-6.689, 7.559, 0.0], [0.0, 0.0, 26.658]], "atoms": "Cu 0.00 0.00 0.00; Si -0.12 0.16 -2.30; Si -0.12 0.83 2.23; Ni -0.18 -1.48 2.05; Si 1.60 -1.91 0.60; Si -1.86 1.77 0.13; Si 1.61 2.01 0.04; Ni 1.54 -1.36 -1.57; Ni -0.17 2.30 -1.37; Ni -1.78 -1.34 -1.54; Si -1.78 -2.26 0.51; Ni 3.07 0.04 -0.01; Si -0.12 -2.95 -1.49; Ni -3.60 0.07 -0.02; Ni 1.56 2.41 2.23; Ni -1.76 2.44 2.22; Ni 0.06 -3.74 0.68; Si 1.58 2.06 -2.88; Ni 0.06 3.82 0.68; Si 3.24 0.14 -2.25; Si 3.24 0.83 2.15; Si -1.79 2.05 -2.96; Ni 1.57 -0.14 -3.81; Si -3.46 0.15 -2.26; Si -3.43 0.84 2.16; Ni 3.33 -1.48 2.05; Ni -3.35 -1.47 2.05; Ni -1.79 -0.16 -3.82; Si 1.57 -1.72 3.56; Ni 3.37 2.31 -1.38; Ni -3.43 2.33 -1.42; Ni -0.09 -0.23 4.39; Si -1.77 -1.74 3.64; Si 1.56 -2.42 -3.55; Si 3.23 -2.92 -1.48; Si -1.78 -2.43 -3.54; Si -0.10 -3.64 2.93; Si 1.57 1.35 4.22; Si -3.44 -2.94 -1.50; Si -1.78 1.34 4.22; Si -0.11 4.62 -1.49; Si -0.09 3.93 2.93; Ni 3.14 -3.77 0.69; Ni 3.07 3.84 0.68; Si 4.92 1.49 0.16; Ni -0.10 3.57 -3.70; Ni 4.91 -1.34 -1.53; Si -0.11 0.48 -5.36; Ni -0.21 -5.26 -1.38; Ni -0.11 -1.78 -5.14; Ni 3.24 -0.22 4.37; Ni -0.11 -3.99 -3.72; Ni -5.12 -1.36 -1.57; Ni -3.45 -0.22 4.38; Si -1.76 5.34 0.52; Si 3.24 -3.64 2.93; Ni 1.56 2.06 -5.18; Si -3.45 -3.64 2.92; Ni 1.57 -5.14 2.24; Si 1.55 -5.63 0.07; Ni -1.78 -5.12 2.18; Ni -1.78 2.07 -5.21; Si 1.58 5.73 0.60; Ni 1.57 3.63 4.48; Ni -1.77 3.61 4.49; Ni 3.23 3.56 -3.71; Ni -0.10 1.99 5.81; Ni 1.57 -3.93 4.48; Ni -3.47 3.57 -3.71; Ni 4.91 -0.17 -3.82; Ni -1.78 -3.95 4.48; Si 3.24 0.48 -5.36; Ni 1.57 -1.72 5.85; Ni 3.24 -1.78 -5.13; Si 4.92 -1.74 3.64; Ni -1.77 -1.71 5.88; Ni -5.13 -0.15 -3.82; Si -3.46 0.49 -5.36; Si 1.53 -5.50 -2.91; Ni -0.18 6.09 2.05; Si 1.57 5.13 -3.55; Ni -3.46 -1.78 -5.14; Si -5.12 -1.72 3.56; Si -1.78 5.12 -3.52; Si -1.77 -5.53 -2.99; Si 4.92 1.34 4.19; Ni -6.62 0.03 -0.02; Si -0.10 -0.21 6.66; Si -5.12 1.35 4.21; Si -0.10 -3.31 6.04; Ni 3.24 2.00 5.80; Si -0.10 3.57 -5.97; Ni -3.45 2.00 5.80; Si -0.11 -6.72 2.16; Si 1.56 -2.06 -6.70; Si -0.11 -3.99 -5.98; Si -1.78 -2.06 -6.71; Si -0.10 4.26 6.04; Si 3.24 -0.21 6.64; Si -3.45 -0.21 6.64; Ni -0.10 -0.55 -7.50; Si 1.57 1.04 -7.31; Si 3.24 -3.30 6.02; Si -1.78 1.03 -7.32; Si 3.23 3.58 -5.97; Si -3.45 -3.29 6.02; Ni 1.56 -5.49 -5.20; Ni -0.11 5.77 -5.14; Si 1.57 1.72 7.38; Si -0.10 -7.42 -2.26; Si -3.45 3.57 -5.97; Si -1.77 1.72 7.37; Ni -1.78 -5.49 -5.22; Ni 4.91 -1.72 5.88; Ni -5.12 -1.71 5.85; Ni -0.11 -5.56 5.80; Ni 3.24 -0.55 -7.46; Ni -3.45 -0.55 -7.46; Ni 1.58 -0.48 8.22; Ni 1.57 3.30 -7.54; Ni -1.78 -0.48 8.22; Ni -1.78 3.30 -7.54; Ni -0.09 7.35 4.37; Si 1.57 -2.74 7.98; Si -1.77 -2.75 7.99; Ni -0.10 3.23 8.17; Ni 1.57 -4.26 -7.55; Si 1.56 5.50 -6.71; Ni -1.79 -4.26 -7.55; Si -1.78 5.50 -6.70; Si 4.91 1.03 -7.32; Si -0.11 -7.09 -5.37; Si -5.13 1.04 -7.32; Ni -0.11 1.66 -8.86; Si 4.92 1.72 7.37; Si -5.13 1.72 7.37; Ni -0.10 -4.33 8.17; Ni 3.24 3.23 8.13; Ni 1.56 -2.05 -8.97; Ni -1.78 -2.05 -8.97; Ni -3.45 3.23 8.13; Si 1.57 4.82 7.98; Si -1.77 4.81 7.99; Ni 4.91 -0.48 8.21; Ni 3.24 1.69 -8.87; Ni -3.45 1.69 -8.87; Ni -5.12 -0.48 8.21; Ni -0.10 -2.12 9.53; Si -0.10 0.17 9.78; Si -0.11 -3.61 -9.11; Si -0.11 -0.55 -9.80; Si -0.10 7.35 6.64; Ni 1.56 1.73 9.64; Si -0.11 3.95 -9.11; Ni -1.77 1.73 9.64; Si 3.24 -0.51 -9.68; Ni -0.11 7.01 -7.50; Ni 3.24 -2.09 9.53; Si -3.45 -0.51 -9.68; Ni -3.45 -2.09 9.53; Si 3.24 0.17 9.84; Si 3.24 -3.61 -9.17; Si -3.45 0.17 9.84; Si -3.45 -3.61 -9.17; Si 1.56 1.39 -10.41; Ni 1.56 5.51 -8.97; Ni -0.11 -5.90 -8.86; Si -1.77 1.39 -10.41; Ni -1.77 5.51 -8.97; Ni 4.92 1.73 9.64; Si -0.10 3.23 10.47; Ni -0.10 5.44 9.53; Ni -5.13 1.73 9.64; Si 3.24 3.27 10.35; Si -0.10 -4.33 10.47; Si -3.45 3.27 10.35; Si 1.56 -2.39 11.08; Ni 1.70 -0.78 -11.30; Ni -0.10 2.90 -11.09; Si -1.77 -2.39 11.08; Ni -1.90 -0.78 -11.29; Si 4.91 1.39 -10.41; Si -5.13 1.39 -10.41; Si 1.57 -3.09 -11.17; Si -1.78 -3.10 -11.17; Ni -0.10 -0.88 11.76; Si 1.57 0.68 11.84; Si -1.78 0.68 11.84; Ni 3.24 2.86 -11.22; Ni -0.10 -4.66 -11.09; Si -0.11 7.01 -9.81; Ni -3.45 2.86 -11.22; Si 1.57 4.46 -11.17; Si -1.78 4.46 -11.17; Si -0.10 -7.39 9.78; Ni 4.78 -0.78 -11.29; Si 1.56 5.17 11.08; Ni 3.24 -0.92 11.89; Si -1.77 5.17 11.08; Ni -4.99 -0.78 -11.30; Ni -3.45 -0.92 11.89; Ni 1.70 3.00 11.96; Ni -1.90 3.00 11.96; Si -0.10 -0.45 -12.69; Ni 1.30 1.47 -12.65; Ni -1.51 1.47 -12.65; Si 4.91 0.68 11.84; Ni 1.70 -4.56 11.96; Si -5.12 0.68 11.84; Ni -1.90 -4.56 11.96; Si 3.24 0.21 -12.79; Si -3.45 0.21 -12.79; Ni -0.10 6.68 11.76; Ni 1.30 -2.31 13.32; Ni -1.51 -2.31 13.32; Si -0.10 3.33 -13.30; Ni 5.18 1.47 -12.65; Ni -5.39 1.47 -12.65; Si -0.10 -4.23 -13.30; Si 3.24 -3.57 -13.20; Si -3.45 -3.57 -13.20; Ni 1.30 5.25 13.32; Ni -1.51 5.25 13.32; Si -0.10 7.11 -12.69"}, "run_times": ["relaxations with the learned potential PET-MAD, which propose the guest's sites, 3 runs (96 to 224 atoms): 139 to 501 s each on 16 vCPUs (AMD EPYC).", "r²SCAN relaxation, 2 runs (96 atoms): 89 to 98 s each on 8 vCPUs (AMD EPYC).", "r²SCAN single point, with a search for lower electronic states, in the DFT code, 2 runs (96 atoms): 336 to 404 s each on 8 vCPUs (AMD EPYC).", "PBEsol stresses of the perfect crystal, for its lattice, in the DFT code (8 atoms): 54 s on 16 vCPUs (AMD EPYC).", "PBEsol single point, with a search for lower electronic states, in the DFT code, 2 runs (96 atoms): 165 to 228 s each on 8 vCPUs (AMD EPYC).", "RPBE stresses of the perfect crystal, for its lattice, in the DFT code (8 atoms): 49 s on 16 vCPUs (AMD EPYC).", "RPBE single point, with a search for lower electronic states, in the DFT code, 2 runs (96 atoms): 156 to 254 s each on 8 vCPUs (AMD EPYC).", "r²SCAN relaxation (224 atoms): 14 s on one H200.", "r²SCAN relaxation, 14 runs (224 atoms): 122 to 2,059 s each on 16 vCPUs (AMD EPYC, Intel Xeon).", "r²SCAN single point, with a search for lower electronic states, in the DFT code, 2 runs (224 atoms): 51 to 81 s each on one H200.", "r²SCAN relaxation, 13 runs (224 atoms): 15 to 46 s each on one H100.", "r²SCAN single point, with a search for lower electronic states, in the DFT code, 7 runs (224 atoms): 54 to 77 s each on one H100.", "PBEsol single point, with a search for lower electronic states, in the DFT code (224 atoms): 525 s on 16 vCPUs (Intel Xeon).", "PBEsol single point, with a search for lower electronic states, in the DFT code, 3 runs (224 atoms): 30 to 48 s each on one H100.", "RPBE single point, with a search for lower electronic states, in the DFT code (224 atoms): 710 s on 16 vCPUs (AMD EPYC).", "RPBE single point, with a search for lower electronic states, in the DFT code, 2 runs (224 atoms): 33 to 40 s each on one H200.", "RPBE single point, with a search for lower electronic states, in the DFT code (224 atoms): 58 s on one H100."]}